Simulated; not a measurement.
{"formula": "Cs2CoVS4", "space_group": "Fddd", "property": "effective masses", "method": {"name": "r²SCAN+rVV10 without spin–orbit coupling or phonons, as the bare bands' conductivity masses, averaged over each edge's carriers at 300 K", "program": "The DFT code and BoltzTraP2 26.3.1"}, "notes": ["A carrier's mass is the harmonic mean over directions.", "The distance to the next band is the least at one k-point, among the states within 0.1 eV of the edge.", "The masses are averaged over magnetic domains.", "The moments are held in their order, which a real crystal may have lost at 300 K. Another order, even of nearly the same energy, can halve or double a heavy mass.", "Values are capped at 50 mₑ. A heavier mass is only rough, and the interpolation's noise can make it far too light.", "The remaining notes are on the crystal's structure and ground state.", "r²SCAN's large moments can open a gap in a chalcogenide or pnictide of Fe, Co or Ni that is really a metal, as FeSe is, though a real gap may also be over twice as wide.", "r²SCAN+rVV10 can choose the wrong magnetic order, or give one to a crystal that really has none."], "caution": "Some of these results are doubtful; see the notes after them.", "structure": {"origin_choice": 2, "cell": {"a": 5.448, "b": 13.757, "c": 24.36}, "sites": [["Cs", "16g", 0.125, 0.125, 0.4485], ["Co", "8a", 0.125, 0.125, 0.125], ["V", "8b", 0.125, 0.125, 0.625], ["S", "32h", 0.1183, 0.2855, 0.9253]], "relaxed_in": "r²SCAN+rVV10", "starting_structure": "a calculated one from the Alexandria database"}, "values": {"electron_mass_mₑ": 20, "electron_masses_by_direction_mₑ": {"along a": 8.2, "along c": 45, "along b": "over 50"}, "electron_density_of_states_mass_mₑ": 13, "effective_density_of_conduction_states_at_300_K_per_cm3": 1.2e+21, "distance_to_the_next_conduction_band_of_its_spin_eV": 0.0, "hole_mass_mₑ": 2.7, "hole_masses_by_direction_mₑ": {"along a": 0.99, "along c": 9.3, "along b": "over 50"}, "hole_density_of_states_mass_mₑ": 3.7, "effective_density_of_valence_states_at_300_K_per_cm3": 1.8e+20, "distance_to_the_next_valence_band_of_its_spin_eV": 0.0}, "ground_state": {"method": "r²SCAN+rVV10", "program": "dft", "energy_above_hull_meV_per_atom": 0, "magnetic_order": "antiferromagnetic", "kind_of_order_is_decided_in_this_method": false}, "notes_on_the_results": {"notes": ["Electrons: 8.16 mₑ along a, 45.2 along c and 570 along b, with a harmonic mean of 20.5. Their density-of-states mass, with all bands and valleys, is 13.0 mₑ. At the edge's own wavevector, the next band of its spin lies 0.04 eV higher. Among the states within 0.1 eV of the edge, that vertical distance falls to zero.", "Holes: 0.99 mₑ along a, 9.27 along c and 520 along b, with a harmonic mean of 2.67. Their density-of-states mass, with all bands and valleys, is 3.67 mₑ. At the edge's own wavevector, the next band of its spin lies 0.08 eV lower. Among the states within 0.1 eV of the edge, that vertical distance falls to zero.", "The gap of these bands, 0.71 eV, is well under HSE06's, 1.65, but HSE06 can overstate the gaps of such compounds, so either may be the nearer.", "The magnetic cell is twice as large as the crystal's primitive cell. That folds the bands, so the next band can be the same one, brought from another wavevector.", "The remaining notes are on the crystal's structure and ground state.", "The magnetic order is undecided, since the lowest states are too close to rank with confidence.", "The gap depends on the order: in r²SCAN+rVV10 and on the same k-points, another state, with a net moment of 2.0 μB per formula unit, has a gap that is 0.09 eV narrower."], "on_the_method": {"known_error": "We have no test on magnets or on bands as narrow as its electrons', whose masses depend strongly on the functional, and whose real carriers often hop as small polarons."}}, "run_times": {"this_property": ["r²SCAN+rVV10 single point with band energies, 6 runs (32 atoms, 60 k-points, spin-polarised): from 34 s (bands at 1 k-point) to 9.0 min (bands at 320 k-points) on 16 vCPUs (Intel Xeon), summing to 28 min.", "BoltzTraP2, band interpolation and Boltzmann transport (32 atoms, 24 bands, 373 irreducible k-points): 8 s on 4 vCPUs (AMD EPYC).", "Together these used 7.5 vCPU-hours."]}}